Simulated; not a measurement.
{"fragment": "NH2", "formula": "H2N", "covered_by": "acac*, 3 in the cell, or 1.7 a nm²", "abbreviations": {"acac": "acetylacetonate, C5H7O2"}, "face": "Mo(110)", "about": "Part of a network of reactions for the thermal atomic layer deposition of Mo on itself. The slab was cut from the crystal at rev-vdW-DF2's lattice (a = 3.149 Å), and is 6.7 Å thick, with its lowest 50% of atoms held. In rev-vdW-DF2's tests of this slab with Cl, CO and an adatom, a finer k-mesh than the energies' moved an energy of adsorption by up to 0.03 eV (1.5%), a wider cell (where the site was the same) by 0.02 eV (0.8%), and more held layers by 0.02 eV (0.9%), where the percentages are of those energies' mean size. ", "method": "Plane-wave PAW DFT in our DFT code. rev-vdW-DF2 made the structures and vibrations, from starts that learned potentials proposed, and r²SCAN+rVV10, optB88-vdW and RPBE are single points on those structures. optB88-vdW is close kin to rev-vdW-DF2, so their agreement shows little. RPBE has no dispersion, so it binds large fragments too weakly, to the slab and to each other. A star marks what is adsorbed. Energies are electronic, with no zero-point energy unless they say so. PET-MAD ran with D3 dispersion. The slab is Mo100, with its lowest 50 atoms held, in a cell of 1.75 nm² by 25 Å, with a dipole correction. Its k-mesh is 2×2 shifted for structures and 3×3 for energies, which are extrapolated from a Gaussian smearing of 0.2 eV. Each energy had a search for lower electronic states. rev-vdW-DF2's also tested for a magnet, and the other methods have spin only where it found one. In a bond or a structure the slab's atoms are marked (s) and the layer's (l), and z is from the slab's highest atom under the layer alone. Atoms count as bonded within 1.22 times the sum of their covalent radii plus 0.1 Å, and hollows of different stacking aren't told apart. Wavenumbers are with the slab held still, so by the reduced mass the stretch of a bond to one of its atoms is too low, by up to about half where that atom is much the lighter. The layer is held still too, so the stretch of a heavy atom's bond to one of its light atoms can be several times too low. The layer's copies are spectators, and whatever the equation names is added to them. Every structure has that same count, which stay whole on the slab but are arranged anew, and its energy is taken against the layer alone, as its own search arranged it, which needn't be the lowest way. What is added can squeeze the spectators into the rest of a small cell, which can cost more than on a wide face at this coverage. Only a metal atom that is added, bare or in a complex, may bond to spectators, and not if one of its ligands is their like. Any other bond to one counts as another species, and so as another step. Whether such a layer would form, or last at a process's temperature, isn't tested here.", "the_layer_alone_in_rev-vdW-DF2": {"copies_by_their_bonds": {"C to 1 Mo (×2); C to 2 Mo; O to 2 Mo (×2)": 2, "C to 1 Mo (×3); O to 2 Mo; O to 3 Mo": 1}}, "known_errors": ["Against 9 binding energies of H, O and small molecules on Ru, Rh and Ir, derived from measurements, the mean absolute error was 0.33 eV (29% of the mean size) in rev-vdW-DF2, 0.49 (43%) in r²SCAN+rVV10, 0.33 (29%) in optB88-vdW and 0.29 (25%) in RPBE. In rev-vdW-DF2, all of them were too strong. RPBE's error is mostly that of NH₃ and two alkanes, which it binds too weakly or not at all. In rev-vdW-DF2, 7 differences between them of over 0.2 eV (0.61 on average) were 25% off, and 100% had the right sign. So rev-vdW-DF2 missed our pass mark (0.2 eV and 25%, with differences under 50% off and 85% right in sign). Trends between faces are barely tested. No measured case had a halogen, a precursor or a large ligand, or was on Mo or a compound.", "That check is of clean faces. Among spectators only two values were checked, water's binding among O on Ru and CO's barrier to burning among O on Rh (with 0.44 of a layer, against the measured 0.5), and the mean absolute error was 0.18 eV (20% of the mean size) in rev-vdW-DF2, 0.33 (37%) in r²SCAN+rVV10, 0.18 (21%) in optB88-vdW and 0.27 (30%) in RPBE. These are too few for a pass.", "A lower arrangement may exist. A fragment that is no step's reactant has seldom had such a start.", "Of 161 random states and tops on covered faces, a search twice as long from another seed found one lower by over 0.1 eV for 29 (18%), by 1.12 eV at most, and only a higher one for 25. It found one for 1 of the 2 that had none.", "In 14 random cases with no spin in the narrower cells, VASP's r²SCAN+rVV10 gave the saddles' heights over their two ends within 0.008 eV of this program's on average (1.0% of their mean size), and 0.04 eV at worst."], "search": "The learned potential PET-MAD relaxed 69 starts, and then 32 changes to the lowest. Some were set aside, as a spectator broke up (10 starts). Another learned potential relaxed the lowest again. DFT relaxed 4 of the proposed structures.", "reaction": "NH3(g) → NH2* + 0.5 H2(g)", "its_energy_eV": {"covered": {"rev-vdW-DF2": -1.22, "r²SCAN+rVV10": -1.29, "optB88-vdW": -1.24, "RPBE": -0.62, "range": "0.67 eV, 61% of their mean size (0.07 eV without RPBE)", "signs": "agree"}, "clean": {"rev-vdW-DF2": -1.24, "r²SCAN+rVV10": -1.3, "optB88-vdW": -1.27, "RPBE": -0.73}}, "rise_from_the_clean_face_eV": {"rev-vdW-DF2": 0.02, "r²SCAN+rVV10": 0.02, "optB88-vdW": 0.02, "RPBE": 0.12, "range": "0.10 eV, of values near zero (0.00 eV without RPBE)", "signs": "too near zero to tell"}, "in_rev-vdW-DF2": {"bonded": "N to 2 Mo", "bonded_on_the_clean_face": "N to 2 Mo", "bonds_to_the_slab_Å": {"N1–Mo(s)": [2.17, 2.17]}, "own_bonds_Å": {"N1–H2": 1.02, "N1–H3": 1.03}, "bader_charge_e": -0.49, "bader_charges_e": {"N1": -1.22, "H2": 0.35, "H3": 0.38}, "work_function_eV": {"the_layer_alone": 3.88, "with_it": 3.78}, "wavenumbers_cm-1": "191 299 474 627 646 710 1505 3316 3411", "to_the_nearest_spectators_Å": ["H2–H(l) 2.08", "H3–O(l) 2.25", "H2–H(l) 4.47"], "structure_Å": "N1 0.00 0.00 1.61; H2 0.02 -0.79 2.26; H3 -0.06 0.87 2.16; Mo(s) 1.37 -0.20 -0.07; Mo(s) -1.35 -0.11 -0.08; H(l) 1.28 -2.05 3.32; O(l) -0.79 2.90 1.54; H(l) -2.03 -4.54 3.55"}, "notes": ["Some of the clean face's values are from a cell of another width."], "run_times": ["a search for a fragment's layers with the learned potential PET-MAD (212 atoms): 4,289 s on 16 vCPUs (AMD EPYC).", "anneals by molecular dynamics, and relaxations with a learned potential, and not DFT (142 atoms): 137 s on one shared H100.", "relaxations with a learned potential, and not DFT, 2 runs (142 to 145 atoms): 2 s each on one shared H100.", "rev-vdW-DF2 relaxation of a slab in our DFT code, 9 runs (142 to 145 atoms): 402 to 992 s each on 16 vCPUs (AMD EPYC, Intel Xeon).", "a run of our DFT code that needed more memory, 2 runs (142 to 145 atoms): 266 to 430 s each on 16 vCPUs (AMD EPYC).", "rev-vdW-DF2 single point on a slab in our DFT code, with a search for lower electronic states, 2 runs (142 to 145 atoms): 307 to 374 s each on 32 vCPUs (AMD EPYC).", "a search for a fragment's poses with the learned potential PET-MAD (103 atoms): 84 s on 16 vCPUs (AMD EPYC).", "a search for a fragment's poses among spectators with the learned potential PET-MAD (145 atoms): 542 s on 16 vCPUs (Intel Xeon).", "rev-vdW-DF2 single point on a slab in our DFT code, with a search for lower electronic states, 2 runs (142 atoms): 791 to 836 s each on 16 vCPUs (AMD EPYC, Intel Xeon).", "r²SCAN+rVV10 single point on a slab in our DFT code, with a search for lower electronic states, 2 runs (142 to 145 atoms): 381 to 429 s each on 16 vCPUs (AMD EPYC).", "optB88-vdW single point on a slab in our DFT code, with a search for lower electronic states, 2 runs (142 to 145 atoms): 150 s each on 16 vCPUs (AMD EPYC).", "RPBE single point on a slab in our DFT code, with a search for lower electronic states, 2 runs (142 to 145 atoms): 189 to 248 s each on 16 vCPUs (Intel Xeon).", "rev-vdW-DF2 force constants of an adsorbate by finite differences in our DFT code (145 atoms): 1,446 s on 16 vCPUs (Intel Xeon)."]}